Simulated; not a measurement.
{"formula": "C13H12ClCuN9S", "space_group": "Cmc2_1", "property": "Bader charges", "method": {"name": "r²SCAN+rVV10, with Bader's analysis of the density", "program": "our DFT code", "known_error": "In our tests on over 100 crystals, our DFT code's and VASP's mean charges of an element differed by 0.01 e in the median, and by about 0.3 e at most, in perchlorates, where our DFT code's match a calculation with all the electrons."}, "notes": ["Sites are numbered by element in the order of the structure's list, and are given only where an element's atoms differ by 0.05 e or more.", "A Bader charge is not an oxidation state: in a salt it's usually smaller, and in an alloy it also counts how the atoms share the space.", "Our own script averages the atoms' charges, and gives any maximum of the density on a bond between two like atoms of a non-metal or metalloid to those atoms.", "The remaining notes are on the crystal's structure and ground state.", "Without a U, the gap in r²SCAN+rVV10 of a compound with moments on an open d shell can be several times too narrow.", "r²SCAN+rVV10 can choose the wrong magnetic order, or give one to a crystal that really has none."], "caution": "The crystal's structure or ground state is in some doubt; see the notes after the results.", "values": {"mean_charges_e": {"Cu": 1.19, "C": 0.63, "N": -1.32, "H": 0.26, "S": 0.12, "Cl": -0.77}, "charges_of_unlike_sites_e": {"C1": 0.5, "C2": 0.46, "C3": 0.45, "C4": 1.11, "C5": 1.11, "C6": 0.37, "C7": 0.37, "N1": -1.42, "N2": -1.27, "N3": -1.27, "N4": -1.34, "N5": -1.35, "H1": 0.11, "H2": 0.11, "H3": 0.52, "H4": 0.52, "H5": 0.14, "H6": 0.14}, "mean_basin_volumes_Å3": {"Cu": 10.6, "C": 9.0, "N": 13.8, "H": 4.7, "S": 31.5, "Cl": 34.1}}, "structure": {"cell": {"a": 12.88, "b": 9.09, "c": 12.76}, "sites": [["Cu", "4a", 0, 0.1036, -0.0027], ["C", "4a", 0, 0.1588, 0.3088], ["C", "8b", 0.1359, 0.0947, 0.6541], ["C", "8b", 0.1414, 0.3374, 0.8699], ["C", "8b", 0.2096, 0.1792, 0.9759], ["C", "8b", 0.2083, 0.0652, 0.0525], ["C", "8b", 0.2411, 0.1045, 0.6691], ["C", "8b", 0.2471, 0.3541, 0.8645], ["N", "4a", 0, 0.0581, 0.367], ["N", "8b", 0.1161, 0.0116, 0.0809], ["N", "8b", 0.1186, 0.2275, 0.9397], ["N", "8b", 0.2111, 0.2473, 0.4319], ["N", "8b", 0.2145, 0.5023, 0.6044], ["H", "8b", 0.0759, 0.1585, 0.6906], ["H", "8b", 0.0827, 0.4008, 0.8301], ["H", "8b", 0.1341, 0.2642, 0.4482], ["H", "8b", 0.1365, 0.481, 0.5934], ["H", "8b", 0.2043, 0.0718, 0.3205], ["H", "8b", 0.2118, 0.3266, 0.2185], ["S", "4a", 0, 0.2989, 0.2291], ["Cl", "4a", 0, 0.3841, 0.5353]], "relaxed_in": "r²SCAN+rVV10", "starting_structure": "a measured one from the Crystallography Open Database"}, "ground_state": {"method": "r²SCAN+rVV10", "program": "our DFT code", "energy_above_hull_meV_per_atom": 192, "magnetic_order": "ferromagnetic", "kind_of_order_is_decided_in_this_method": false}, "notes_on_the_results": {"notes": ["The remaining notes are on the crystal's structure and ground state.", "The magnetic order is undecided, since the lowest states are too close to rank with confidence."]}, "run_times": {"this_property": ["Our DFT code, r²SCAN+rVV10 single point with Bader charges (74 atoms, 48 k-points, spin-polarised): 3.3 min on 16 vCPUs (Intel Xeon)."]}}